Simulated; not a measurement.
{"formula": "LiTlNd2Mo4O16", "space_group": "C2/c", "property": "point defect", "of": {"defect": "Mo vacancy", "site": ["Mo", "8f", 0.0127, 0.2474, 0.6495]}, "method": {"name": "r²SCAN supercell at one k-point, searched from several starting structures in PBEsol, corrected for its size, and set against HSE06's band edges", "program": "VASP 6.6.1, with our DFT code for the band edges and the permittivity, and pydefect 0.10.1 for the correction"}, "notes": ["The remaining notes are on the crystal's structure and ground state.", "Nd is calculated as trivalent, with its 4f electrons held in the core, so their moment and levels are left out. Its PAW file is pslibrary's, regenerated with an added f projector that was set by agreement with VASP.", "The gap in r²SCAN is usually too narrow, but the 4f levels that are left out, above all Pr's and Tb's, can really lie inside a wide gap, and make the real one narrower still.", "The ground state's values with spin–orbit coupling are our DFT code's without it, plus the changes that VASP finds in r²SCAN, since our DFT code can't add it with our PAW files that hold 4f electrons in the core."], "caution": "Some of these results are doubtful; see the notes after them.", "structure": {"cell": {"a": 5.331, "b": 12.956, "c": 19.656, "beta": 93.43}, "sites": [["Li", "4e", 0, 0.1848, 0.25], ["Tl", "4e", 0, 0.4649, 0.25], ["Nd", "8f", -0.0001, 0.3536, 0.0337], ["Mo", "8f", 0.0127, 0.2474, 0.6495], ["Mo", "8f", 0.0168, 0.0621, 0.0929], ["O", "8f", 0.1024, 0.0936, 0.3298], ["O", "8f", 0.1263, 0.3635, 0.8296], ["O", "8f", 0.1509, 0.1658, 0.0431], ["O", "8f", 0.1704, 0.2611, 0.5694], ["O", "8f", 0.2222, 0.044, 0.6022], ["O", "8f", 0.231, 0.2119, 0.715], ["O", "8f", 0.235, 0.1561, 0.8651], ["O", "8f", 0.2452, 0.4802, 0.5401]], "relaxed_in": "r²SCAN", "starting_structure": "a calculated one from the Materials Project"}, "values": {"host_band_gap_eV": 3.81, "stable_charges": null, "transition_levels": [{"charges": "+1/0", "above_valence_band_eV": null, "below_conduction_band_eV": null}, {"charges": "0/-1", "above_valence_band_eV": null, "below_conduction_band_eV": null}, {"charges": "-1/-2", "above_valence_band_eV": 1.76, "below_conduction_band_eV": 2.06}, {"charges": "-2/-3", "above_valence_band_eV": 1.99, "below_conduction_band_eV": 1.82}, {"charges": "-3/-4", "above_valence_band_eV": null, "below_conduction_band_eV": null}, {"charges": "-4/-6", "above_valence_band_eV": null, "below_conduction_band_eV": null}], "formation_energy_with_fermi_level_at_valence_band_top_eV": {"+2": 4.15, "+1": 3.87, "0": null, "-1": 7.02, "-2": 8.78, "-3": 10.77, "-4": null, "-5": 16.29, "-6": 18.22}, "formation_energy_with_fermi_level_in_mid_gap_eV": null, "growth_for_these_energies": {"favours_the_defect": "most", "chemical_potentials_from_elements_at_0_K_eV": {"Mo": -5.74}, "in_equilibrium_with": ["O₂ gas at 1000 K and 1 bar", "solid Li₂MoO₄ from the Materials Project", "solid TlNdMo₂O₈ from the Materials Project", "solid Nd₂MoO₆ from the Materials Project"]}, "opposite_growth": {"chemical_potentials_from_elements_at_0_K_eV": {"Mo": -0.92}, "in_equilibrium_with": ["solid Li₂MoO₄ from the Materials Project", "solid TlNdMo₂O₈ from the Materials Project", "solid Nd₂MoO₆ from the Materials Project", "solid MoO₂ from the Materials Project"], "adds_to_formation_energy_eV": 4.82}, "unpaired_electrons": {"+1": 1, "0": 0, "-1": 1, "-2": 2, "-3": 1, "-4": 0, "-6": 0}}, "ground_state": {"method": "r²SCAN", "program": "our DFT code", "energy_above_hull_meV_per_atom": 0, "magnetic_order_without_4f_moments": "none"}, "notes_on_the_results": {"notes": ["Charges from +2 to −6 were calculated, in a supercell of 144 atoms whose images lie 10.3 Å apart. There, at one mean-value k-point, away from Γ, VASP relaxed 63 defect structures with PBEsol, and then, with r²SCAN, the best at each charge that the defect held. A relaxation stops, often at its first step in the second functional, once it is predicted to gain under 4 meV more in the first or 8 meV in the second, and that gain is counted. One that runs out of steps may have up to 50 meV left. The size correction (after Kumagai and Oba) uses a static permittivity of 11.8 to 16.1 by axis. Of two sites it is on the one that is lowest at a charge of −6, by 1.94 eV in PBEsol. Its other charges were started only there, and on another site its levels may differ.", "Aligned by the mean electrostatic potential, HSE06's valence-band top lies 0.39 eV below r²SCAN's, and its conduction-band bottom 0.38 eV above r²SCAN's, whose gap is 3.05 eV with the supercell's settings. These values leave out spin–orbit coupling, which hardly changes the ground state's gap. The 4f electrons of Nd are held in the core, so any band edge, level or trapping that they would bring is left out. Unless it is said below, a deep level stays put while those edges move, so its depth changes by that edge's shift.", "At a charge of −6, one O atom nearby moves 1.1 Å away from the site, and then has 1 Mo at 1.81 Å, while 5 other O atoms move 0.6 to 1.0 Å. At a charge of −3, with one unpaired electron and 93% of the atoms' spin on two O, one O atom nearby moves 2.3 Å, into the empty site, and then has 1 O at 1.36 Å. At a charge of −2, with two unpaired electrons and 92% of the atoms' spin on two O, one O atom nearby moves 1.8 Å, into the empty site, and then has 1 O at 1.23 Å, while one other O atom moves 1.0 Å. At a charge of −1, with one unpaired electron and 79% of the atoms' spin on two O, one O atom nearby moves 2.0 Å, into the empty site, and then has 2 O at 1.32 to 1.41 Å. At a charge of +1, with one unpaired electron and 84% of the atoms' spin on two O, one O atom nearby moves 2.1 Å, into the empty site, and then has 1 O at 1.33 Å, while one other O atom moves 1.9 Å, and 4 atoms have between them formed 2 O–O bonds of 1.25 to 1.33 Å.", "At a charge of +2 it or the atoms near it can rearrange, but the best such structure that was found misses being stable by 0.28 eV where it comes nearest: one O atom nearby moves 1.8 Å, into the empty site, and then has 1 O at 1.32 Å, while one other O atom moves 1.8 Å, and 4 atoms have between them formed 2 O–O bonds of 1.29 to 1.32 Å.", "The following capture's numbers are only for information, and aren't settled, since the energy of one of its two charges isn't. At a charge of 0 the defect can capture a hole from the valence-band top, which frees 1.91 eV. The atoms then move, by 10.3 amu^½ Å in mass-weighted distance, and give 1.48 eV to phonons, so the emission peaks at 0.43 eV. Of that relaxation, 0.10 eV is the correction for the cell's size, mostly for the ions' polarisation beyond it. The motion and its forces are only those within the cell. By the forces that set off that motion, the phonons' mean energy is 35 meV, and so the Huang–Rhys factor is 42. That makes the band 0.54 eV wide at half its height in the cold, and 0.70 eV at 300 K. The two states' parabolas cross 0.03 eV up, which is the classical barrier to capture without light. Any error in HSE06's gap passes into these energies. This capture is at the level (+1/0), 1.91 eV above the valence-band top and 1.91 eV below the conduction-band bottom. That isn't among the levels above, since the state at a charge of 0 misses being stable by 0.33 eV where it comes nearest. In that state, one O atom nearby moves 2.8 Å, into the empty site, and then has 1 O at 1.38 Å, while one other O atom moves 2.1 Å, and 4 atoms have between them formed 2 O–O bonds of 1.35 to 1.38 Å.", "At a charge of −2 at least one starting structure didn't settle, or rearranged the whole cell, and is left out. At a charge of −4 or above, the vacancy's holes can bond the anions around it in many ways. So further starting structures brought those anions together, or moved one towards the empty site. The most promising new structures, if any, were also relaxed in r²SCAN, and count where it finds them clearly lower. A still lower one isn't ruled out. At a charge of −6 the correction for the cell's size is 2.9 eV. It takes the charge as a point, and hasn't been tested here at so high a charge, so what rests on that state is less sure than usual.", "The closed shell at a charge of 0 came out unstable beside a stable open one, from whose structure it wasn't started. So a lower form or spin of it may have been missed, and its energy and levels aren't settled. The closed shell at a charge of −4 came out unstable beside a stable open one, from whose structure it wasn't started. So a lower form or spin of it may have been missed, and its energy and levels aren't settled. That charge may be the lowest in mid-gap, so the energy there isn't settled.", "These numbers aren't settled, and are only for information. The charges that came out stable are +1, −1, −2, −3 and −6. With the Fermi level at the valence-band top, the formation energy came out at 5.78 eV at a charge of 0 and 13.76 eV at −4. Counted from the valence-band top, the runs put the level (+1/−1) at 1.58 eV and the level (−3/−6) at 2.48 eV. In mid-gap the formation energy came out at 4.97 eV.", "O₂ is taken as no richer than at 1000 K and 1 bar, and all else is at 0 K. With the Fermi level less than 0.78 eV below the conduction-band bottom its energy is below zero, so it would form until it had pushed the Fermi level back.", "The size correction reaches 2.9 eV, so the energy at a charge of −4, −5 and −6 is less sure. The charge −2 is stable by only 0.12 eV, which is within this method's error, so it may not be stable at all. Its structure at a charge of −4 isn't described here, and may differ by bonds that are broken or made. Each charge's spin was chosen at a k-point that splits degenerate levels, and in PBEsol unless another came close there, so a higher one may be the true one. Only the nearest neighbours are listed, so longer bonds may be left out. In such a compound of Mo and Tl, HSE06's gap may be too wide as well as too narrow, and the levels' depths err with it. The edges' error also passes into the formation energies of charged states, and of those with a shallow or localised carrier."], "on_the_method": {"known_error": "This sort of defect wasn't checked systematically, but donors' levels deeper than 0.1 eV were 0.4 eV from measured ones on average, and anion vacancies' 0.6 eV; formation energies were 0.5 eV off for Schottky and Frenkel pairs, nearly all in halides, and a like calculation of neutral oxygen vacancies was 0.8 eV off."}}, "run_times": {"this_property": ["Our DFT code, r²SCAN single point, 2 runs (48 atoms): 14 s (20 k-points) and 26 s (75 k-points) on 16 vCPUs (Intel Xeon).", "Our DFT code, HSE06 single point with band energies (48 atoms, 12 k-points, bands at 2 k-points): 4.5 min on 32 vCPUs (Intel Xeon).", "Our DFT code, r²SCAN single point with band energies (48 atoms, 45 k-points, bands at 4 k-points): 31 s on 16 vCPUs (Intel Xeon).", "Our DFT code, r²SCAN DFPT Γ-point phonons, permittivity and Born charges with their ground state (48 atoms, 20 k-points, 72-point k-mesh for the field's response in a reduced basis): 1.8 h on 16 vCPUs (Intel Xeon).", "pydefect, finite-size charge corrections, 68 runs: 2 to 4 s each on 4 vCPUs, summing to 2.7 min.", "Its runs, timed or not, include those on the perfect crystal, and any on an element, but not those behind its hull of competing phases."]}}